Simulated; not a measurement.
{"formula": "RhPtAgIn", "space_group": "F-43m", "property": "orbital make-up of the electronic states", "method": {"name": "r²SCAN, with Löwdin's projections of the states", "program": "our DFT code", "known_error": "In our tests on 61 crystals, our DFT code and VASP agreed within 0.05 eV on a centre and 1 point on a share nine times in ten, but another choice of orbitals often changes a share by 10 to 60% of itself, and typically moves a centre by 0.1 eV, or by 0.3 for an early metal's d and 0.7 for a metal's p."}, "notes": ["Our DFT code projects the states on free atoms' orbitals, made orthogonal by Löwdin's method, and our own script averages over energy, so counts and shares are approximate.", "A shell's centre is the mean energy of the middle 80% of its filled states, over all its element's atoms, and its marks are the means around their 10% and 90% points. Its count includes its share of the bonds, so a formally empty shell has one too.", "Energies are from the Fermi level, and states are counted down to −12 eV, or −17 for In 5s and In 5p. A shell may have gaps between its marks, so its centre is a mean and needn't be a level. Weight in a distant band can pull a mark far out, and the centre too.", "Densities of states are of both spins, and are converged to about 5%, except beside narrow peaks and in dips. Those at the Fermi level are averaged over about 0.1 eV, so beside a steep edge they take in its tail.", "The rest of the states lies in shells that aren't named, such as most elements' outer s, or in no orbital, as between the atoms. Most metals' empty p shells aren't projected on, so their neighbours' counts and shares take in part of that weight.", "These states are calculated without spin–orbit coupling, which would split In 5p and Pt 5d."], "structure": {"cell": {"a": 6.391}, "sites": [["Rh", "4a", 0, 0, 0], ["Pt", "4b", 0.5, 0.5, 0.5], ["Ag", "4c", 0.25, 0.25, 0.25], ["In", "4d", 0.75, 0.75, 0.75]], "relaxed_in": "r²SCAN", "starting_structure": "a calculated one from the Alexandria database"}, "values": {"filled_shells": {"Rh 4d": {"electrons_per_atom": 8.6, "centre_eV": -1.65, "lower_mark_eV": -4.3, "upper_mark_eV": -0.5}, "Pt 5d": {"electrons_per_atom": 9.1, "centre_eV": -2.89, "lower_mark_eV": -5.1, "upper_mark_eV": -1.1}, "Ag 4d": {"electrons_per_atom": 9.8, "centre_eV": -4.49, "lower_mark_eV": -5.6, "upper_mark_eV": -2.1}, "In 5s": {"electrons_per_atom": 1.2, "centre_eV": -6.33, "lower_mark_eV": -8.2, "upper_mark_eV": -2.2}, "In 5p": {"electrons_per_atom": 2.1, "centre_eV": -3.76, "lower_mark_eV": -6.2, "upper_mark_eV": -1.1}}, "states_at_the_fermi_level_per_eV_per_atom": 0.2, "mean_states_per_eV_per_atom_in_ranges_from_the_fermi_level": {"−1.5 to 0 eV": 1.1, "−0.3 to 0 eV": 0.41, "0 to 0.3 eV": 0.17, "0 to 1.5 eV": 0.33}, "shares_at_the_fermi_level_percent": {"Rh 4d": 44, "In 5p": 17, "Pt 5d": 14, "Ag 4d": 8, "In 5s": 4, "the rest": 14}, "states_at_the_fermi_level_per_eV_per_atom_of_its_element": {"Rh 4d": 0.35, "Pt 5d": 0.11, "Ag 4d": 0.062, "In 5s": 0.029, "In 5p": 0.14}}, "ground_state": {"method": "r²SCAN", "program": "our DFT code", "energy_above_hull_meV_per_atom": 72, "magnetic_order": "none"}, "notes_on_the_results": {"notes": ["Within 1.5 eV of the Fermi level the density of states, per eV and atom and averaged over about 0.1 eV, is highest (1.96) at −0.90 eV. It stays above half of that from −1.13 to −0.48 eV. Within 1.5 eV of the Fermi level it is lowest (0.17) at +0.20 eV."]}, "run_times": {"this_property": ["Our DFT code, r²SCAN single point with density of states (4 atoms, 10×10×10 k-mesh, 18×18×18 k-mesh for the density of states): 19 s on 4 vCPUs (AMD EPYC)."]}}